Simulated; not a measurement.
{"formula": "FeS2", "space_group": "Pa-3", "property": "the elastic constants, and the bulk, shear and Young's moduli", "method": {"name": "small strains, starting from the crystal as relaxed in vdW-DF-cx", "program": "VASP 6.6.1", "run_in": "vdW-DF-cx", "as_run": ["VASP strained the relaxed crystal, in vdW-DF-cx."], "in_general": "The cell is strained slightly along each independent direction, its atoms are relaxed, and the elastic constants are read from the stresses, in the ground state's own method and magnetic order. The moduli are Hill's means for a dense polycrystal at 0 K. They say how a perfect crystal gives at first, and nothing of when it yields or breaks. Our DFT code, VASP or ABINIT gives the forces and stresses, and our own scripts fit the constants to them. Outside our DFT code they also relax the atoms, and they correct VASP's stress for its cutoff."}, "notes": ["VASP strained the relaxed crystal, in vdW-DF-cx."], "values": {"bulk_modulus_in_GPa": 175, "shear_modulus_in_GPa": 148, "Young's_modulus_in_GPa": 345}, "structure": {"cell": {"a": 5.354}, "sites": [["Fe", "4a", 0, 0, 0], ["S", "8c", 0.3817, 0.3817, 0.3817]], "relaxed_in": "vdW-DF-cx", "starting_structure": "a measured one from the Crystallography Open Database"}, "notes_on_the_results": {"notes": ["Elastic constants in GPa (atoms relaxed under strains of about 1%): C₁₁ = 439, C₁₂ = 42.6, C₄₄ = 121.", "A polycrystal, by Hill's mean: bulk modulus 175 GPa, shear modulus 148 GPa, Young's modulus 345 GPa, Poisson's ratio 0.17."]}, "run_times": {"this_calculation": ["The learned potential PET-OMat, finite-difference Hessian to precondition DFT's relaxation, 2 runs (12 atoms): 7 s each on 4 vCPUs (AMD EPYC).", "VASP, vdW-DF-cx relaxation in a fixed cell for the elastic constants, 2 runs (12 atoms, 11×11×11 k-mesh, 2 steps): 17 to 22 min each on 16 vCPUs.", "Together these used 11 vCPU-hours."]}}